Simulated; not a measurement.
{"subject": "Diffusion of one Ir adatom on Ir(111) with Si in a quarter of its top layer", "series": ["Ir adatoms on Ir(111), with a solute in a quarter of its top layer, in which the solute changes"], "substrate": "The cell has Ir₆₀Si₄ and one adatom, in 10.84 × 10.84 Å at 60°, and is 22.1 Å high. It was cut from the fcc crystal (a = 3.834 Å in r²SCAN+rVV10), with close-packed rows along x, and its lowest 32 atoms are held. The added element's arrangement is a chosen model, p(2×2), and wasn't compared with others, such as mixed, clustered or misfitted ones. The clean slab was relaxed in each semilocal method, also from one random shake, after which it distorted by up to 0.24 Å in r²SCAN+rVV10 (which lowers the cell by 0.56 eV). Each method keeps its own lowest structure, and the others' began from r²SCAN+rVV10's. No other reconstruction was tried, whatever the real face does.", "method": {"r²SCAN+rVV10": "Plane-wave PAW in the DFT code, with a cutoff of 570 eV (the middle of a smooth one), 3 × 3 k-points centred on Γ, Gaussian smearing of 0.15 eV extrapolated to zero, and a dipole correction. Spin is collinear, with a free moment. Each site and saddle is converged to 0.03 eV/Å on DFT's own forces, and each saddle's DFT curvature along its path is negative or nearly zero, unless a doubt says otherwise. Forces had an SCF tolerance of 1e-6 eV an atom, which is looser than the default. Each energy had the default, and the program's search for lower electronic states.", "PBEsol": "Converged in the same way at its own lattice constant (-0.1%), with a cutoff of 420 eV. Its points began at r²SCAN+rVV10's, and it had no search of its own for other sites or paths.", "RPBE": "Converged in the same way at its own lattice constant (+1.4%), with a cutoff of 420 eV. Its points began at r²SCAN+rVV10's, and it had no search of its own for other sites or paths.", "search": "The learned potential PET-MAD-S v1.6.0, corrected to this case's 81 r²SCAN+rVV10 points, proposed the structures. From 13 unlike places it found 8 sites and traced 15 paths between sites, and 6 exchanges with one surface atom, of which DFT followed the lowest if it came within about 0.6 eV of the hops. Every energy here is DFT's, but which sites a saddle joins, and the stability of each point in other directions, rest on that corrected potential.", "left_out": "The energies have no zero-point or thermal part, and no spin–orbit coupling. The cell is neutral, and the surface has no defects but those named."}, "known_errors": ["No measurement on a strained, capped, alloyed or partly covered metal was compared. Against 87 measured barriers on flat faces, mostly of metals, r²SCAN+rVV10's median error is 26% (0.08 eV), more often too high than too low, which misses our mark of 20%. Between cases that share an adatom or a substrate and differ by over 0.1 eV, it has the right order in 169 of 186 pairs, with a mean error of 47% of the mean difference. The measurements have errors too, and those of different laboratories sometimes differ severalfold. On the 67 that all three have, the median errors are 25% in r²SCAN+rVV10, 26% in PBEsol and 19% in RPBE.", "Against 26 measured adsorption energies of metal atoms, nearly all on metals, r²SCAN+rVV10's median error is 26% (0.53 eV; always guessing the measured median gives 15%), and it binds too strongly in 21. That misses our mark of 10%.", "A harder search from other starts, begun on another potential, was made for 24 random cases of this sort. It changed none of 31 barriers by over 0.03 eV, and 2 more had a value in only one of the searches. Rearranged structures are only met by chance, and it met one over 0.1 eV below the usual search's lowest in 1 of those cases. In one its lowest site was 1.6 eV (20%) higher.", "In 15 random cases on flat metals, two more layers with a finer k-mesh and more vacuum changed barriers by a mean of 0.01 eV (2% of their mean size) and at most 0.03 eV, and adsorption energies by a mean of 0.04 eV (1% or less of their mean size) and at most 0.14 eV. In 1 case the larger cell gave no barrier. In one more the two cells' lowest sites were unlike structures, 2.8 eV apart.", "In 11 random cases on flat metals, a wider cell changed barriers by a mean of 0.01 eV (3% of their mean size) and at most 0.07 eV, and adsorption energies by a mean of 0.04 eV (1% of their mean size) and at most 0.11 eV. In one more the two cells' lowest sites were unlike structures, 1.1 eV apart."], "meanings": "An adsorption energy is from the clean slab and the free atom, and is negative where the atom binds. A barrier for hopping is the highest saddle on the lowest route that was found from the adatom's lowest site to a copy of it, less that site's energy. A structure counts as rearranged, and not as a site, if an atom of the slab has left its place, or if the adatom lies over 2 Å below where it would touch the slab from above (by covalent radii). In an exchange the adatom takes a surface atom's place, and that atom becomes the adatom. Its barrier also counts from the lowest site.", "doubts": ["Some of these results are doubtful; see the notes after them."], "energies_eV": {"barrier for exchange with a surface atom": {"r²SCAN+rVV10": 0.272, "PBEsol": 0.384, "RPBE": 0.329}, "adsorption energy": {"r²SCAN+rVV10": -6.259, "PBEsol": -6.947, "RPBE": -5.501}, "energy after an exchange, from the adatom's lowest site": {"r²SCAN+rVV10": -1.223}}, "not_found": ["r²SCAN+rVV10 has no barrier for hopping in the easiest direction, as it didn't converge on a saddle at the top of the path."], "agreement_between_methods": ["The adsorption energy spans 1.446 eV among these 3 methods, or 23% of their mean size.", "They agree on the sign of each energy that more than one of them gives."], "rates_per_second": {"about": "At 25, 100, 250 and 400 °C, for crossing one copy of that saddle from the site that its barrier counts from, by transition-state theory with no tunnelling or recrossing. The prefactors haven't been checked against measurements, and an error of 0.1 eV in a barrier changes a rate 49-fold at 25 °C and 5.6-fold at 400 °C.", "exchange with a surface atom": {"prefactor": "6.2e12, 7.8e12, 1.1e13, 1.4e13 (assumed to be kT/h, so these rates may be tenfold off or more)", "r²SCAN+rVV10": "1.6e8, 1.6e9, 2.6e10, 1.3e11", "PBEsol": "2.0e6, 5.1e7, 2.2e9, 1.9e10", "RPBE": "1.7e7, 2.8e8, 7.4e9, 4.8e10", "fastest_over_slowest": "78, 33, 12, 6.9"}}, "routes_in_r²SCAN+rVV10": {"barrier for exchange with a surface atom": "On the corrected potential the Si atom that is pushed out ends 2.6 Å from where the adatom was."}, "sites_and_saddles_in_r²SCAN+rVV10": {"lowest site": {"place": "0.4 Å from a bridge", "nearest_neighbours_A": "1 Si at 2.22, 1 Ir at 2.45, 1 Ir at 2.49, 1 Ir at 2.89", "height_over_the_clean_slab's_outermost_atom_A": 1.43, "most_displaced_atom_of_the_slab": "Ir, by 0.61 Å", "adatom's_Bader_charge_e": -0.67, "adatom's_Hirshfeld_moment_muB": 0.38, "cell's_moment_muB": 0.78, "change_in_the_work_function_eV": -0.25, "atoms_around_the_adatom_A": "Ir 0.00 0.00 0.00; Si -0.16 -1.68 -1.45; Ir -1.57 1.21 -1.43; Ir 1.35 1.55 -1.40; Ir 2.29 -1.06 -1.40; Ir -3.17 -1.07 -1.43; Ir -0.26 0.52 -3.64; Ir -0.46 3.69 -1.45; Ir -1.61 -3.48 -1.44; Ir 1.23 -3.70 -1.44"}, "saddle of the exchange": {"energy_over_the_lowest_site_eV": 0.272, "nearest_neighbours_A": "1 Si at 2.21, 1 Ir at 2.38, 1 Ir at 2.39, 1 Ir at 2.75", "height_over_the_clean_slab's_outermost_atom_A": 0.54, "most_displaced_atom_of_the_slab": "Ir, by 1.01 Å, with its neighbours 1 Si at 2.31, 1 Ir at 2.39, 1 Ir at 2.42, 1 Ir at 2.54, 1 Ir at 2.74, 1 Ir at 2.81 Å", "adatom's_Bader_charge_e": -0.67, "adatom's_Hirshfeld_moment_muB": 0.0, "change_in_the_work_function_eV": -0.03, "adatom's_rough_share_of_the_motion_along_the_path": 0.12, "atoms_around_the_adatom_A": "Ir 0.00 0.00 0.00; Si 1.99 0.91 -0.32; Ir -0.19 -2.32 -0.53; Ir -2.17 0.88 -0.48; Ir -0.04 -0.06 -2.75; Ir -0.04 2.82 -0.55; Ir 2.59 -1.45 -0.54; Ir -2.88 -1.84 -0.53; Ir 1.31 2.26 -2.74; Ir -1.41 2.23 -2.74; Ir 2.67 -0.05 -2.74; Ir 1.29 -2.38 -2.73; Ir -2.78 -0.10 -2.75; Ir -1.43 -2.42 -2.76; Ir 2.73 3.07 -0.56"}, "end of the exchange": {"energy_over_the_lowest_site_eV": -1.223, "nearest_neighbours_A": "1 Si at 2.35, 1 Ir at 2.55, 1 Ir at 2.64, 1 Ir at 2.69, 1 Ir at 2.70, 1 Ir at 2.71, 1 Ir at 2.76, 1 Ir at 2.80, 1 Ir at 2.82", "height_over_the_clean_slab's_outermost_atom_A": 0.04, "most_displaced_atom_of_the_slab": "Si, by 2.29 Å, with its neighbours 1 Ir at 2.32, 2 Ir at 2.35 Å", "place": "in the place of the atom that it pushed out", "adatom's_Bader_charge_e": -0.4, "adatom's_Hirshfeld_moment_muB": 0.0, "change_in_the_work_function_eV": -0.12, "atoms_around_the_adatom_A": "Ir 0.00 0.00 0.00; Si 1.61 -0.64 1.58; Ir -2.55 -0.06 -0.05; Ir 1.43 2.22 -0.05; Ir 0.11 1.50 -2.23; Ir -1.31 2.36 -0.04; Ir -1.26 -0.86 -2.24; Ir 1.44 -2.36 -0.02; Ir 1.47 -0.84 -2.23; Ir -1.31 -2.49 -0.05; Ir 3.17 0.05 0.01; Ir -2.62 1.51 -2.23; Ir 0.10 -3.18 -2.22; Ir 2.82 1.50 -2.21"}, "other site 1": {"energy_over_the_lowest_site_eV": 0.0, "place": "0.5 Å from an hcp hollow (above an atom of the second layer)", "nearest_neighbours_A": "1 Si at 2.22, 1 Ir at 2.45, 1 Ir at 2.49, 1 Ir at 2.89", "height_over_the_clean_slab's_outermost_atom_A": 1.43, "most_displaced_atom_of_the_slab": "Si, by 0.61 Å", "adatom's_Bader_charge_e": -0.67, "adatom's_Hirshfeld_moment_muB": 0.39, "cell's_moment_muB": 0.79, "change_in_the_work_function_eV": -0.25, "atoms_around_the_adatom_A": "Ir 0.00 0.00 0.00; Si 0.16 -1.68 -1.44; Ir 1.57 1.21 -1.44; Ir -1.35 1.54 -1.40; Ir -2.29 -1.06 -1.40; Ir 3.16 -1.07 -1.43; Ir 0.26 0.51 -3.64; Ir 0.45 3.68 -1.45; Ir 1.61 -3.49 -1.44; Ir -1.23 -3.71 -1.44"}}, "clean_surface": {"work_function_eV": {"r²SCAN+rVV10": 5.41, "PBEsol": 5.39, "RPBE": 5.14}, "top_layer's_d_band_centre_from_the_Fermi_level_eV": {"r²SCAN+rVV10": {"Ir": -2.07}}}, "free_atom": {"moment_muB": {"r²SCAN+rVV10": 3.0, "PBEsol": 3.0, "RPBE": 3.0}}, "notes_on_the_results": {"doubts": ["At the lowest site an atom far from the adatom has moved by 0.4 Å, so its energy probably depends on the cell's size.", "For the lowest site, saddle of the exchange, end of the exchange and other site 1, the program warned in r²SCAN+rVV10 that it couldn't confirm the electronic state as the lowest."]}, "run_times": ["r²SCAN+rVV10 relaxation of a bulk metal in the DFT code (1 atoms): 12 s on 8 vCPUs (AMD EPYC).", "r²SCAN+rVV10 relaxation of a clean slab (64 atoms): 1,995 s on 16 vCPUs (AMD EPYC).", "search for sites and paths on the learned potential PET-MAD-S v1.6.0 (65 atoms): 857 s on 8 vCPUs (AMD EPYC).", "r²SCAN+rVV10 single points that steer the search in the DFT code, 20 runs (65 atoms): 85 to 743 s each on 16 vCPUs (AMD EPYC, Intel Xeon).", "search for sites and paths on the learned potential PET-MAD-S v1.6.0, corrected to the DFT points so far, 3 runs (65 atoms): 796 to 2,120 s each on 8 vCPUs (AMD EPYC).", "search for sites and paths on the learned potential PET-MAD-S v1.6.0, corrected to the DFT points so far, 7 runs (65 atoms): 478 to 1,175 s each on 16 vCPUs (AMD EPYC, Intel Xeon).", "r²SCAN+rVV10 points that settle a minimum, and its search for lower states, in the DFT code, 5 runs (65 atoms): 1,814 to 3,051 s each on 16 vCPUs (AMD EPYC).", "r²SCAN+rVV10 points that settle a saddle, and its search for lower states, in the DFT code, 5 runs (65 atoms): 275 to 2,195 s each on 16 vCPUs (AMD EPYC, Intel Xeon).", "r²SCAN+rVV10 single point of a clean slab, with the search for lower states, in the DFT code (64 atoms): 2,085 s on 16 vCPUs (AMD EPYC).", "r²SCAN+rVV10 states of a free atom in the DFT code (1 atoms): 242 s on 8 vCPUs (AMD EPYC).", "PBEsol relaxation of a bulk metal in the DFT code (1 atoms): 8 s on 8 vCPUs (AMD EPYC).", "PBEsol relaxation of a clean slab, 2 runs (64 atoms): 25 to 197 s each on 16 vCPUs (AMD EPYC).", "PBEsol single point of a clean slab, with the search for lower states, in the DFT code (64 atoms): 171 s on 16 vCPUs (AMD EPYC).", "PBEsol states of a free atom in the DFT code (1 atoms): 30 s on 8 vCPUs (AMD EPYC).", "PBEsol points that settle a saddle, and its search for lower states, in the DFT code (65 atoms): 620 s on 16 vCPUs (Intel Xeon).", "PBEsol points that settle a minimum, and its search for lower states, in the DFT code (65 atoms): 226 s on 16 vCPUs (AMD EPYC).", "RPBE relaxation of a bulk metal in the DFT code (1 atoms): 9 s on 8 vCPUs (AMD EPYC).", "RPBE relaxation of a clean slab, 2 runs (64 atoms): 23 to 405 s each on 16 vCPUs (Intel Xeon).", "RPBE single point of a clean slab, with the search for lower states, in the DFT code (64 atoms): 396 s on 16 vCPUs (Intel Xeon).", "RPBE states of a free atom in the DFT code (1 atoms): 49 s on 8 vCPUs (AMD EPYC).", "RPBE points that settle a saddle, and its search for lower states, in the DFT code (65 atoms): 325 s on 16 vCPUs (AMD EPYC).", "RPBE points that settle a minimum, and its search for lower states, in the DFT code (65 atoms): 346 s on 16 vCPUs (AMD EPYC).", "r²SCAN+rVV10 points that settle a saddle, and its search for lower states, in the DFT code (65 atoms): 111 s on one H100.", "PBEsol points that settle a minimum, and its search for lower states, in the DFT code (65 atoms): 32 s on one H100.", "PBEsol points that settle a saddle, and its search for lower states, in the DFT code (65 atoms): 46 s on one H100.", "RPBE points that settle a minimum, and its search for lower states, in the DFT code (65 atoms): 38 s on one H100.", "RPBE points that settle a saddle, and its search for lower states, in the DFT code (65 atoms): 65 s on one H100."]}